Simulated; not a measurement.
{"material": "amorphous SiO₂/largely crystalline HfO₂ with an oxide layer of 75% Zr and 25% Lu", "family": "dipole layers between amorphous silica and largely crystalline hafnia", "design": {"dopant": "Zr", "codopant": "Lu", "share": 25}, "added_cations_1e14_per_cm2": {"Lu": 1.81, "Zr": 5.44}, "method": "Learned potentials made this structure. NEP89 quenched the two films, and PET-MAD relaxed them, and then, with every mass set to 25 u, melted the middle of the stack at 5000 K, held it at 3200 K for 4.5 ps, cooled it to 1400 K in 9 ps and then to 100 K, and relaxed it. r²SCAN at 500 eV (PAW, Γ point, dipole correction) then relaxed it for up to 12 steps, towards 0.12 eV/Å. Atoms tagged 0 stayed where the potentials put them, and those tagged 2 moved as one body. The undoped stacks' and crystalline oxides' values were calculated beforehand in the DFT code, with the same PAW files. A threshold shift is the vacuum step of a blank, which is the same stack with a layer of HfO₂, less this stack's.", "check_against_measurements": "This method missed its check: for six elements, differences between mean shifts were 0.32 V off, where 0.25 was allowed and predicting no change gives 0.44. That supports a large change's direction, and not its size. The other quantities are unchecked. No measured shift was compared for Lu. No measured shift was compared for Zr.", "limits": "There is no silicon channel, gate metal or fixed charge, and the layer was put at the interface by hand. The potentials have no explicit long-range electrostatics. PET-MAD's energies favour large dipoles more than r²SCAN's do, so it probably exaggerates differences between layers. The slab's free faces can set its gap. The melt's height is fixed by an assumed volume for each oxide, which the added thickness mostly repeats.", "note": "This is one small glass. Its step scatters from glass to glass by 0.6 to 1.2 V, depending on the layer, so only the mean of many is a prediction. A state's shares are as the DFT code divides it among the atoms, and another division would give other shares.", "zero_of_the_shifts": "The blank only adds HfO₂ to HfO₂, which should shift nothing, yet its vacuum step lies 0.26 ± 0.05 V from that of the stack with no layer, for an unknown cause. So the zero of these shifts is unsure by about that much, and those from the blank were mostly more negative than the measured ones. This layer's mean shift is negative from the blank and positive from the stack with no layer, so the calculation doesn't show which way it moves a threshold.", "threshold_shift_of_all_cells_V": {"mean": -0.093, "standard_error": 0.061, "cells": 127, "mean_from_the_stack_with_no_layer": 0.165}, "r2SCAN": {"vacuum_step_hafnia_less_silica_eV": -0.339, "slab_gap_eV": 3.893, "highest_filled_state_shares": {"Si": 0.0, "O": 0.95, "Hf": 0.02, "Zr": 0.02, "Lu": 0.01}, "lowest_empty_state_shares": {"Si": 0.3, "O": 0.58, "Hf": 0.01, "Zr": 0.1, "Lu": 0.01}, "threshold_shift_V": -1.065, "largest_force_left_eV_per_angstrom": 0.093, "dopants": {"Lu": {"effective_coordination_number": 5.89, "oxygen_bond_angstrom": 2.231, "share_of_its_oxygens_on_Si": 0.31, "share_of_its_oxygens_on_Hf": 0.77}, "Zr": {"effective_coordination_number": 5.04, "oxygen_bond_angstrom": 2.072, "share_of_its_oxygens_on_Si": 0.26, "share_of_its_oxygens_on_Hf": 0.67}}, "Si_O_Si_bridges": 43, "oxygens_on_one_Si": 9, "O_O_bonds": 0}, "structure_from_the_learned_potentials": {"cell_angstrom": [10.5, 10.5, 29.0], "elements": "Si O Si O O Si Si O Si O O O O Si O Si O O O O Si O Si O O Si Si Si O O O O Si O O Si O O O Si O O O Si O Si O O O O O O O Si Si O O O O O O O Si Si Si O Si O O Si O O O Hf O O O Hf Hf O Hf O O O O O O O O O O Hf O O O Hf O O O Hf O O O O O Hf O O O Hf O Hf O Hf Hf O Hf O O O O O Hf Hf O Hf Hf O O O Hf O Hf Hf O O Hf O O O Hf O Hf Hf O O O O Zr O O O Zr Lu O O O Zr Zr O O O Zr Zr O Lu O", "tags": "00001100011011111111101000011110101011010100110101001100111000000000110012211121221212212221111111212211222122122122121112221111221221122122211111111111111111111111111", "positions_angstrom": [[4.75, 7.036, 8.577], [2.42, 5.132, 5.831], [0.911, 1.338, 6.096], [9.968, 1.146, 5.327], [6.652, 0.668, 12.634], [7.411, 5.719, 9.322], [4.015, 5.354, 6.209], [6.361, 6.863, 8.787], [9.177, 10.267, 5.76], [10.449, 8.265, 9.944], [3.884, 2.055, 11.224], [8.077, 5.046, 7.93], [2.29, 3.716, 12.477], [3.5, 0.768, 10.321], [6.574, 4.635, 10.267], [0.471, 8.318, 11.5], [3.134, 4.413, 10.081], [9.39, 4.701, 19.274], [4.322, 0.901, 8.963], [2.298, 8.687, 9.143], [1.712, 4.69, 9.342], [4.184, 5.686, 7.818], [3.165, 8.458, 10.491], [8.884, 2.545, 8.042], [4.571, 6.675, 5.421], [6.017, 2.934, 6.184], [1.333, 4.062, 6.425], [6.885, 0.069, 11.24], [2.074, 8.023, 11.619], [6.654, 6.148, 12.506], [3.95, 9.822, 10.969], [9.097, 10.41, 7.4], [0.708, 3.545, 11.962], [2.568, 8.235, 5.44], [1.893, 0.68, 10.168], [8.727, 3.839, 7.068], [0.199, 9.919, 11.925], [6.765, 0.954, 9.904], [7.56, 3.459, 5.979], [9.836, 2.969, 14.341], [10.188, 4.301, 6.431], [7.16, 3.548, 12.702], [1.618, 2.688, 5.59], [0.97, 7.788, 8.793], [1.326, 6.219, 9.006], [0.473, 0.699, 10.925], [4.386, 8.223, 7.517], [0.462, 1.956, 11.887], [6.209, 0.022, 7.436], [9.768, 0.768, 9.849], [0.701, 8.116, 7.258], [10.209, 9.089, 5.24], [0.619, 4.163, 10.462], [3.572, 3.635, 11.414], [6.171, 10.5, 5.806], [0.667, 1.459, 7.696], [8.4, 6.447, 10.36], [4.74, 4.36, 12.218], [4.2, 7.294, 10.09], [5.818, 1.536, 5.344], [7.659, 10.104, 5.23], [1.819, 3.884, 7.946], [4.148, 8.184, 5.894], [5.887, 1.155, 8.545], [1.2, 8.951, 5.954], [4.926, 4.071, 5.791], [9.696, 1.158, 8.286], [5.078, 9.391, 5.304], [10.155, 4.002, 13.075], [6.373, 4.66, 11.916], [1.77, 10.483, 5.966], [5.759, 2.565, 7.754], [1.744, 2.141, 18.316], [4.313, 2.514, 23.346], [0.313, 9.518, 21.758], [7.596, 2.806, 18.237], [4.668, 10.231, 18.042], [2.942, 9.0, 17.667], [6.979, 7.764, 22.243], [4.718, 2.487, 18.167], [4.316, 6.013, 23.345], [3.17, 0.765, 23.768], [3.044, 0.123, 16.26], [5.612, 7.762, 23.715], [1.575, 4.111, 19.985], [0.315, 6.016, 21.757], [5.563, 9.517, 21.759], [4.898, 4.846, 15.315], [0.36, 4.264, 23.712], [8.089, 2.514, 21.954], [8.091, 6.014, 21.952], [6.054, 2.802, 19.599], [1.59, 7.923, 20.232], [0.808, 10.358, 14.986], [4.734, 2.132, 14.597], [4.873, 6.107, 19.716], [3.005, 2.854, 16.382], [1.385, 7.514, 17.869], [8.419, 4.264, 23.765], [8.168, 8.027, 16.191], [5.56, 2.515, 21.759], [3.171, 7.765, 23.767], [1.38, 0.621, 20.241], [6.654, 7.565, 20.15], [0.31, 2.513, 21.755], [9.565, 2.513, 23.342], [3.169, 4.265, 23.77], [4.24, 8.01, 19.132], [5.611, 4.263, 23.715], [9.567, 9.513, 23.346], [9.903, 2.085, 17.459], [9.564, 6.013, 23.342], [0.363, 0.765, 23.714], [3.022, 3.701, 18.498], [1.728, 4.264, 22.242], [2.841, 9.515, 21.955], [4.87, 6.406, 16.473], [5.563, 6.014, 21.758], [0.55, 4.967, 17.222], [3.3, 7.699, 16.185], [4.355, 4.13, 19.97], [8.421, 0.766, 23.77], [4.315, 9.514, 23.344], [6.978, 0.764, 22.244], [3.49, 5.588, 18.014], [5.868, 9.39, 19.4], [7.989, 6.209, 19.223], [6.878, 4.579, 20.164], [2.838, 2.515, 21.957], [2.842, 6.013, 21.955], [4.631, 1.328, 16.507], [5.611, 0.766, 23.717], [1.728, 0.764, 22.24], [0.236, 9.305, 19.6], [6.059, 6.008, 18.159], [8.09, 9.515, 21.961], [1.73, 7.764, 22.241], [6.605, 0.8, 19.922], [8.421, 7.762, 23.769], [0.362, 7.766, 23.713], [6.977, 4.264, 22.241], [9.417, 0.49, 19.43], [9.207, 4.103, 17.284], [0.262, 2.096, 19.614], [7.366, 9.251, 18.046], [10.08, 7.435, 12.444], [9.484, 7.598, 19.472], [9.073, 1.537, 13.943], [1.198, 6.596, 16.115], [10.064, 7.52, 15.54], [0.774, 2.642, 14.993], [6.639, 1.168, 16.267], [9.594, 10.066, 14.297], [6.83, 2.153, 14.186], [8.428, 6.126, 17.245], [2.208, 5.407, 14.844], [8.185, 8.528, 14.013], [3.349, 3.839, 14.657], [8.116, 0.783, 17.742], [7.402, 9.104, 11.084], [8.861, 10.056, 16.172], [8.736, 3.653, 15.323], [8.049, 7.456, 12.139], [1.325, 1.231, 16.448], [6.324, 7.521, 15.815], [0.686, 6.084, 19.392], [1.143, 10.022, 17.901]]}, "structure_after_r2SCAN": {"cell_angstrom": [10.5, 10.5, 29.0], "elements": "Si O Si O O Si Si O Si O O O O Si O Si O O O O Si O Si O O Si Si Si O O O O Si O O Si O O O Si O O O Si O Si O O O O O O O Si Si O O O O O O O Si Si Si O Si O O Si O O O Hf O O O Hf Hf O Hf O O O O O O O O O O Hf O O O Hf O O O Hf O O O O O Hf O O O Hf O Hf O Hf Hf O Hf O O O O O Hf Hf O Hf Hf O O O Hf O Hf Hf O O Hf O O O Hf O Hf Hf O O O O Zr O O O Zr Lu O O O Zr Zr O O O Zr Zr O Lu O", "tags": "00001100011011111111101000011110101011010100110101001100111000000000110012211121221212212221111111212211222122122122121112221111221221122122211111111111111111111111111", "positions_angstrom": [[4.75, 7.036, 8.577], [2.42, 5.132, 5.831], [0.911, 1.338, 6.096], [9.968, 1.146, 5.327], [6.546, 0.692, 12.555], [7.409, 5.723, 9.317], [4.015, 5.354, 6.209], [6.361, 6.863, 8.787], [9.177, 10.267, 5.76], [10.433, 8.257, 9.925], [3.832, 2.074, 11.215], [8.077, 5.046, 7.93], [2.256, 3.804, 12.424], [3.486, 0.763, 10.333], [6.506, 4.657, 10.212], [0.447, 8.315, 11.48], [3.146, 4.433, 10.044], [9.323, 4.986, 18.997], [4.342, 0.878, 8.99], [2.292, 8.69, 9.143], [1.72, 4.704, 9.323], [4.184, 5.686, 7.818], [3.146, 8.453, 10.501], [8.884, 2.545, 8.042], [4.571, 6.675, 5.421], [6.017, 2.934, 6.184], [1.333, 4.062, 6.425], [6.921, 0.1, 11.195], [2.042, 7.986, 11.603], [6.582, 6.192, 12.449], [3.902, 9.819, 10.994], [9.097, 10.41, 7.4], [0.685, 3.575, 11.903], [2.568, 8.235, 5.44], [1.888, 0.671, 10.12], [8.727, 3.839, 7.068], [0.218, 9.923, 11.895], [6.814, 0.993, 9.862], [7.56, 3.459, 5.979], [9.726, 3.005, 14.178], [10.188, 4.301, 6.431], [7.144, 3.574, 12.579], [1.618, 2.688, 5.59], [0.97, 7.788, 8.793], [1.348, 6.228, 8.977], [0.488, 0.711, 10.911], [4.386, 8.223, 7.517], [0.53, 1.975, 11.857], [6.209, 0.022, 7.436], [9.769, 0.782, 9.85], [0.701, 8.116, 7.258], [10.209, 9.089, 5.24], [0.608, 4.167, 10.394], [3.542, 3.654, 11.385], [6.171, 10.5, 5.806], [0.667, 1.459, 7.696], [8.396, 6.428, 10.36], [4.697, 4.406, 12.192], [4.193, 7.304, 10.083], [5.818, 1.536, 5.344], [7.659, 10.104, 5.23], [1.819, 3.884, 7.946], [4.148, 8.184, 5.894], [5.887, 1.155, 8.545], [1.2, 8.951, 5.954], [4.926, 4.071, 5.791], [9.696, 1.158, 8.286], [5.078, 9.391, 5.304], [10.052, 4.048, 12.916], [6.333, 4.704, 11.857], [1.77, 10.483, 5.966], [5.759, 2.565, 7.754], [1.767, 2.375, 18.132], [4.268, 2.78, 23.122], [0.268, 9.784, 21.534], [7.548, 3.071, 18.008], [4.582, 10.504, 17.918], [2.873, 9.251, 17.49], [6.934, 8.03, 22.019], [4.701, 2.764, 17.955], [4.27, 6.279, 23.121], [3.125, 1.031, 23.544], [3.014, 0.358, 16.104], [5.567, 8.028, 23.491], [1.51, 4.367, 19.741], [0.27, 6.282, 21.533], [5.518, 9.782, 21.535], [4.962, 5.139, 15.164], [0.315, 4.53, 23.488], [8.044, 2.78, 21.73], [8.046, 6.28, 21.728], [6.023, 3.071, 19.382], [1.538, 8.205, 19.984], [0.892, 10.631, 14.776], [4.742, 2.364, 14.455], [4.835, 6.349, 19.517], [2.979, 3.112, 16.174], [1.33, 7.737, 17.617], [8.374, 4.53, 23.541], [8.02, 8.318, 16.068], [5.515, 2.781, 21.535], [3.126, 8.031, 23.543], [1.336, 0.876, 20.026], [6.601, 7.812, 19.929], [0.265, 2.779, 21.531], [9.52, 2.779, 23.118], [3.124, 4.531, 23.546], [4.213, 8.235, 18.885], [5.566, 4.529, 23.491], [9.522, 9.779, 23.122], [9.894, 2.38, 17.332], [9.519, 6.279, 23.119], [0.318, 1.031, 23.49], [3.006, 3.953, 18.282], [1.683, 4.53, 22.018], [2.796, 9.781, 21.731], [4.773, 6.689, 16.316], [5.518, 6.28, 21.534], [0.432, 5.274, 16.899], [3.204, 7.977, 15.976], [4.311, 4.383, 19.769], [8.376, 1.032, 23.546], [4.27, 9.78, 23.12], [6.933, 1.03, 22.02], [3.421, 5.855, 17.824], [5.808, 9.649, 19.208], [7.93, 6.477, 18.979], [6.832, 4.854, 19.942], [2.793, 2.781, 21.733], [2.797, 6.279, 21.731], [4.582, 1.557, 16.348], [5.566, 1.032, 23.493], [1.682, 1.03, 22.016], [0.156, 9.587, 19.415], [6.006, 6.226, 17.945], [8.045, 9.781, 21.738], [1.685, 8.03, 22.017], [6.578, 1.065, 19.68], [8.376, 8.027, 23.545], [0.317, 8.031, 23.49], [6.932, 4.53, 22.017], [9.367, 0.762, 19.257], [9.148, 4.339, 17.033], [0.259, 2.378, 19.398], [7.315, 9.496, 17.86], [10.039, 7.468, 12.437], [9.422, 7.863, 19.237], [9.062, 1.544, 13.781], [1.163, 6.903, 15.852], [10.107, 8.071, 15.301], [0.651, 2.84, 14.889], [6.577, 1.312, 16.148], [9.721, 10.017, 14.246], [6.848, 2.178, 14.084], [8.366, 6.436, 16.965], [2.267, 5.668, 14.678], [8.042, 8.61, 13.902], [3.45, 4.117, 14.489], [8.084, 1.046, 17.596], [7.447, 9.145, 11.006], [8.852, 10.318, 16.035], [8.588, 3.69, 15.133], [7.993, 7.506, 12.134], [1.298, 1.476, 16.279], [6.153, 7.936, 15.754], [0.633, 6.353, 19.143], [1.074, 10.266, 17.704]]}, "run_times": ["melt and quench of 2 cells with the learned potential PET-MAD, 64 runs (167 atoms): 2,313 to 8,141 s each on 4 vCPUs (AMD EPYC, Intel Xeon).", "r²SCAN relaxation, 128 runs (167 atoms): 123 to 738 s each on 16 vCPUs (AMD EPYC, Intel Xeon).", "HSE06 single point, 4 runs (167 atoms): 659 to 696 s each on 16 vCPUs (AMD EPYC)."]}